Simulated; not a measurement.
{"step": "WOCl4* → WOCl3* + Cl*", "covered_by": "O*, 15 in the cell, or 12.1 a nm²", "face": "tetragonal WSi₂(112)", "about": "Part of a network of reactions for the thermal atomic layer deposition of WSi2 on itself. The slab was cut from the crystal at rev-vdW-DF2's lattice (a = 3.226, c = 7.858 Å), and is 8.4 Å thick, with its lowest 57% of atoms held and Si outermost. In rev-vdW-DF2 it had the lowest surface energy of 19 endings of 9 low-index faces that aren't polar, each in its smallest cell, at chemical potentials midway between those of the film's equilibria with its two neighbouring solids. In rev-vdW-DF2's tests of this slab with Cl, CO and an adatom, a finer k-mesh than the energies' moved an energy of adsorption by up to 0.005 eV (0.3%), a wider cell (where the site was the same) by 0.04 eV (2.4%), and more held layers by 0.09 eV (5.5%), where the percentages are of those energies' mean size. Its outer atoms shift off their symmetric places, in patterns that lie within 0.02 eV a cell of one another. The film is taken to be this form of the crystal, though it may grow in another, or be amorphous.", "method": "Plane-wave PAW DFT in our DFT code. rev-vdW-DF2 made the structures and vibrations, from starts that learned potentials proposed, and r²SCAN+rVV10, optB88-vdW and RPBE are single points on those structures. optB88-vdW is close kin to rev-vdW-DF2, so their agreement shows little. RPBE has no dispersion, so it binds large fragments too weakly, to the slab and to each other. A star marks what is adsorbed. Energies are electronic, with no zero-point energy unless they say so. PET-MAD ran with D3 dispersion. The slab is W24Si60, with its lowest 48 atoms held, in a cell of 1.24 nm² by 27.5 Å, with a dipole correction. Its k-mesh is 2×2 shifted for structures and 3×3 for energies, which are extrapolated from a Gaussian smearing of 0.2 eV. Each energy had a search for lower electronic states. rev-vdW-DF2's also tested for a magnet, and the other methods have spin only where it found one. In a bond or a structure the slab's atoms are marked (s) and the layer's (l), and z is from the slab's highest atom under the layer alone. Atoms count as bonded within 1.22 times the sum of their covalent radii plus 0.1 Å, and hollows of different stacking aren't told apart. Wavenumbers are with the slab held still, so by the reduced mass the stretch of a bond to one of its atoms is too low, by up to about half where that atom is much the lighter. The layer is held still too, so the stretch of a heavy atom's bond to one of its light atoms can be several times too low. The layer's copies are spectators, and whatever the equation names is added to them. Every structure has that same count, which stay whole on the slab but are arranged anew, and its energy is taken against the layer alone, as its own search arranged it, which needn't be the lowest way. What is added can squeeze the spectators into the rest of a small cell, which can cost more than on a wide face at this coverage. Only a metal atom that is added, bare or in a complex, may bond to spectators, and not if one of its ligands is their like. Any other bond to one counts as another species, and so as another step. Whether such a layer would form, or last at a process's temperature, isn't tested here. Each reactant and product is at its lowest found, in a cell of its own with the whole layer. But WOCl4* was sought by landing the free molecule, so a lower form may lie behind a barrier. A path may pass through such a form, and the values still count from the given one.", "the_layer_alone_in_rev-vdW-DF2": {"copies_by_their_bonds": {"O to 2 Si": 9, "O to 2 Si and 1 W": 6}, "copies_under_a_slab_atom": 3, "it_rebuilds_the_face": "It moves atoms of the slab by up to about 1.4 Å."}, "search": "The learned potential PET-MAD began 18 scans and 40 guesses with the bonds half made, tried tops in 96 further arrangements of the spectators, and refined the lowest. A further search put DFT's top on the clean face among the spectators. Another search began from a low pose of WOCl4* that DFT had relaxed, and DFT also tried pulling that apart. DFT tried only the lowest few paths, and a lower one may exist. Moves between sites, of the spectators too, are taken to be faster than the step.", "known_errors": ["Against 15 barriers of small molecules on Ru, Rh, Ir and NiAl, derived from measurements (three are those of functionals that match molecular beams, one of them RPBE), the mean absolute error was 0.41 eV (46% of the mean size) in rev-vdW-DF2, 0.50 (55%) in r²SCAN+rVV10, 0.35 (39%) in optB88-vdW and 0.16 (18%) in RPBE. On average rev-vdW-DF2 put the 7 from the gas 0.56 eV (77%) too low, the 5 splittings on the surface 0.29 eV (31%) too low and the 3 recombinations 0.28 eV (22%) too high. In rev-vdW-DF2, 29 differences between them of over 0.2 eV (0.87 on average) were 58% off, and 86% had the right sign. So rev-vdW-DF2 missed our pass mark (0.2 eV and 25%, with differences under 50% off and 85% right in sign). RPBE met it. Trends between faces are barely tested. No measured case had a halogen, a precursor or a large ligand, or was on Mo or a silicide.", "In all 26 whole reactions that were checked against tabulated enthalpies (of metal halides, carbonyls and RuO₄), all four methods put the way from the gaseous precursor to the film too far uphill, by a mean 1.6 to 1.9 eV a molecule (47% to 57% of the mean size). Their spread doesn't show this error, and how it's shared among the steps is unknown.", "That check is of clean faces. Among spectators only two values were checked, water's binding among O on Ru and CO's barrier to burning among O on Rh (with 0.44 of a layer, against the measured 0.5), and the mean absolute error was 0.18 eV (20% of the mean size) in rev-vdW-DF2, 0.33 (37%) in r²SCAN+rVV10, 0.18 (21%) in optB88-vdW and 0.27 (30%) in RPBE. These are too few for a pass.", "A lower arrangement may exist. A fragment that is no step's reactant has seldom had such a start.", "Of 161 random states and tops on covered faces, a search twice as long from another seed found one lower by over 0.1 eV for 29 (18%), by 1.12 eV at most, and only a higher one for 25. It found one for 1 of the 2 that had none.", "In 14 random cases with no spin in the narrower cells, VASP's r²SCAN+rVV10 gave the saddles' heights over their two ends within 0.008 eV of this program's on average (1.0% of their mean size), and 0.04 eV at worst."], "outcome": "The top is a saddle that was converged on DFT's forces, with a negative curvature along its mode. DFT relaxations from its two sides gave the structures before and after it. Those could stop at 0.05 eV/Å, so either may be a shelf and no true minimum.", "top_above_the_reactants_eV": {"covered": {"rev-vdW-DF2": 1.54, "r²SCAN+rVV10": 1.31, "optB88-vdW": 1.72, "RPBE": 2.37, "range": "1.06 eV, 61% of their mean size (0.41 eV without RPBE)"}, "clean": {"rev-vdW-DF2": 0.36, "r²SCAN+rVV10": 0.26, "optB88-vdW": 0.34, "RPBE": 0.36}}, "top_above_the_free_molecule_eV": {"covered": {"rev-vdW-DF2": 0.23, "r²SCAN+rVV10": -0.39, "optB88-vdW": 0.1, "RPBE": 2.28, "range": "2.67 eV, 356% of their mean size (0.62 eV without RPBE)", "signs": "differ"}, "clean": {"rev-vdW-DF2": -1.96, "r²SCAN+rVV10": -2.3, "optB88-vdW": -2.07, "RPBE": -0.47}}, "top_above_the_products_eV": {"clean": {"rev-vdW-DF2": 1.56, "r²SCAN+rVV10": 1.65, "optB88-vdW": 1.44, "RPBE": 1.4}}, "reaction_energy_eV": {"clean": {"rev-vdW-DF2": -1.2, "r²SCAN+rVV10": -1.39, "optB88-vdW": -1.09, "RPBE": -1.05}}, "rise_of_the_top_from_the_clean_face_eV": {"rev-vdW-DF2": 2.2, "r²SCAN+rVV10": 1.9, "optB88-vdW": 2.17, "RPBE": 2.75, "range": "0.85 eV, 38% of their mean size (0.30 eV without RPBE)", "signs": "agree"}, "entrance": {"about": "A rough estimate of what it costs to get through the layer. PET-MAD pressed the molecule through the layer onto the slab and lifted it off in several ways, and DFT relaxed only the highest point of the lowest one or two, with the height of its centre held and springs that keep its bonds from stretching far, which can raise it. A point whose layer then moved by over 0.8 Å is passed over, so the easiest way in may be lower. It lay 2.2 Å from the slab. That is no saddle, it includes any rearranging of the layer, and the factor has no entropy. The layer moved by up to 0.3 Å in that relaxation, so a point further in may lie higher.", "above_the_free_molecule_eV": {"rev-vdW-DF2": 1.62, "r²SCAN+rVV10": 1.23, "optB88-vdW": 1.55, "RPBE": 2.5, "range": "1.27 eV, 74% of their mean size (0.39 eV without RPBE)", "signs": "agree"}, "°C": [200, 300, 400], "log10_Boltzmann_factor": {"rev-vdW-DF2": [-17.3, -14.2, -12.1], "r²SCAN+rVV10": [-13.1, -10.8, -9.2], "optB88-vdW": [-16.5, -13.6, -11.6], "RPBE": [-26.7, -22.0, -18.7], "range": [13.6, 11.2, 9.5], "range_without_RPBE": [4.2, 3.4, 2.9]}}, "rates": {"about": "By transition-state theory, at kT/h over the highest in free energy of the top and the two sides, with no tunnelling, diffusion or count of equivalent paths. Where two fragments meet, a constant is per site, and is to be multiplied by both coverages. The adsorbate's atoms vibrate harmonically on a rigid slab, with imaginary modes and those under 50 cm⁻¹ raised to that, which understates the entropy of what is loosely bound. They leave out the layer's own vibrations and the entropy of its arrangements.", "°C": [200, 300, 400], "forward": {"rev-vdW-DF2_zero_point_change_to_the_top_eV": 0.0, "rev-vdW-DF2_prefactor_over_the_top_at_300_°C_per_s": "3.5e+11", "log10_rate_constant_per_s": {"rev-vdW-DF2": [-4.9, -2.0, 0.0], "r²SCAN+rVV10": [-2.4, 0.1, 1.8], "optB88-vdW": [-6.8, -3.6, -1.3], "RPBE": [-13.7, -9.3, -6.2], "range": [11.3, 9.4, 8.0], "range_without_RPBE": [4.4, 3.7, 3.1]}}, "from_the_gas": {"about": "Of an ideal gas that is trapped at every collision, and then either leaves or takes this step, on 15 sites a nm². It assumes a free way to where the path begins, which may be a ready hole in the layer, so the real chance may be orders of magnitude lower, as by the entrance's factor.", "collisions_per_site_and_s_at_10_Pa": [4400.0, 4000.0, 3700.0], "log10_chance_per_collision_if_the_way_in_is_free": {"rev-vdW-DF2": [-9.1, -8.4, -8.0], "r²SCAN+rVV10": [-2.4, -2.9, -3.3], "optB88-vdW": [-7.7, -7.3, -7.0], "RPBE": [-30.9, -26.5, -23.3], "range": [28.5, 23.6, 20.0], "range_without_RPBE": [6.7, 5.5, 4.7]}}}, "in_rev-vdW-DF2": {"apart": {"WOCl4*": "Cl to 1 Si; O to 1 Si", "WOCl3*": "W to 5 Si and 2 W; Cl to 1 Si (×3); O to 1 Si and 1 W", "Cl*": "Cl to 1 Si"}, "along_the_path": {"before": {"eV_against_the_top_on_the_structures_mesh": -0.24, "parting_W1–Cl5_Å": 2.35, "bonded": "W to 2 Si; Cl to 1 Si; O to 1 Si"}, "top": {"eV_against_the_top_on_the_structures_mesh": 0.0, "parting_W1–Cl5_Å": 2.62, "bonded": "W to 2 Si; Cl to 1 Si (×3); O to 1 Si"}, "after": {"eV_against_the_top_on_the_structures_mesh": -0.29, "parting_W1–Cl5_Å": 3.57, "bonded": "W to 2 Si; Cl to 1 Si (×2); O to 1 Si"}}, "at_the_top": {"bonds_to_the_slab_Å": {"W1–Si(s)": [2.6, 2.83], "Cl3–Si(s)": [2.27], "Cl4–Si(s)": [2.65], "Cl5–Si(s)": [2.6], "O6–Si(s)": [1.74]}, "own_bonds_Å": {"W1–Cl2": 2.31, "W1–Cl3": 2.56, "W1–Cl4": 2.37, "W1–Cl5": 2.62, "W1–O6": 1.8}, "bader_charge_e": -1.45, "bader_charges_e": {"W1": 1.81, "Cl2": -0.43, "Cl3": -0.62, "Cl4": -0.46, "Cl5": -0.56, "O6": -1.19}, "work_function_eV": {"the_layer_alone": 5.66, "with_it": 5.9}, "wavenumbers_cm-1": "52i 75 81 96 102 115 117 133 161 187 202 226 261 322 333 360 375 815", "to_the_nearest_spectators_Å": ["O6–O(l) 2.44", "O6–O(l) 2.78", "Cl3–O(l) 2.78"], "structure_Å": "W1 0.00 0.00 1.56; Cl2 -0.11 -0.46 3.83; Cl3 1.62 -1.97 1.73; Cl4 -1.04 2.02 2.22; Cl5 -2.23 -1.37 1.72; O6 1.58 0.78 1.17; Si(s) -0.70 -1.20 -0.90; Si(s) -1.22 1.31 -0.32; Si(s) 3.01 -1.96 -0.06; Si(s) -4.12 -1.71 -0.04; Si(s) 2.78 1.33 0.03; O(l) 1.89 2.77 -0.22; O(l) 4.17 1.73 0.87; O(l) 2.24 -3.43 -0.55"}}, "notes": ["WOCl4* is bound differently on the clean face (W to 1 Si and 1 W; Cl to 1 Si; O to 1 Si), so the two faces' values are of unlike states.", "On the clean face, the saddle's mode hardly changes the reacting W–Cl distance, so it's mainly another motion, such as a turn, a slide or an approach to the slab."], "doubts": ["Some of these results are doubtful; see the notes after them."], "notes_on_the_results": {"doubts": ["On PET-MAD 14 of 112 starts of WOCl4* broke up, so it may split where it reaches the slab, as most of those starts put it in a ready hole in the layer. Its state is only the lowest that stayed whole.", "In rev-vdW-DF2 1 of 5 starts of WOCl4* on the clean face didn't stay as they were. The lowest of those became WOCl2* + 2 Cl*, 1.57 eV below the given state, which may be short-lived.", "WOCl3*, with the layer, moves an atom of the slab by about 1.87 Å, so it doesn't simply lie on the face as that was cut.", "In rev-vdW-DF2 1 of 2 starts of WOCl3* didn't stay as they were. The lowest of those moved an atom of the surface by 2.1 Å, 0.12 eV below the given state, which may be short-lived.", "WOCl3* on the clean face moves an atom of the slab by 1.48 Å, so it doesn't simply lie on the face as that was cut.", "In rev-vdW-DF2 2 of 5 starts of WOCl3* on the clean face didn't stay as they were. The lowest of those became WOCl2* + Cl*, 0.33 eV below the given state, which may be short-lived.", "Cl*, with the layer, moves an atom of the slab by about 2.02 Å, so it doesn't simply lie on the face as that was cut.", "The top, with the layer, moves an atom of the slab by about 1.55 Å, so it doesn't simply lie on the face as that was cut."]}, "run_times": ["a search for a fragment's layers with the learned potential PET-MAD (113 atoms): 4,256 s on 16 vCPUs (AMD EPYC).", "anneals by molecular dynamics, and relaxations with a learned potential, and not DFT (99 atoms): 131 s on one shared H100.", "relaxations with a learned potential, and not DFT (99 atoms): 2 s on one shared H100.", "rev-vdW-DF2 relaxation of a slab in our DFT code, 3 runs (99 atoms): 96 to 159 s each on 16 vCPUs (AMD EPYC).", "rev-vdW-DF2 single point on a slab in our DFT code, with a search for lower electronic states, 4 runs (99 to 105 atoms): 46 to 852 s each on 16 vCPUs (AMD EPYC, Intel Xeon).", "a search for a fragment's poses with the learned potential PET-MAD (90 atoms): 871 s on 16 vCPUs (AMD EPYC).", "a search for a step's saddles with the learned potential PET-MAD, 4 runs (90 to 105 atoms): 871 to 3,728 s each on 16 vCPUs (AMD EPYC, Intel Xeon).", "a search for a fragment's poses among spectators with the learned potential PET-MAD (105 atoms): 1,786 s on 16 vCPUs (AMD EPYC).", "rev-vdW-DF2 search for a saddle and its ends in our DFT code, with the learned potential PET-MAD choosing the steps, 4 runs (105 atoms): 576 to 8,816 s each on 16 vCPUs (AMD EPYC, Intel Xeon).", "r²SCAN+rVV10 single point on a slab in our DFT code, with a search for lower electronic states, 2 runs (99 to 105 atoms): 189 to 337 s each on 16 vCPUs (Intel Xeon).", "optB88-vdW single point on a slab in our DFT code, with a search for lower electronic states, 2 runs (99 to 105 atoms): 38 to 52 s each on 16 vCPUs (AMD EPYC).", "RPBE single point on a slab in our DFT code, with a search for lower electronic states, 2 runs (99 to 105 atoms): 38 to 41 s each on 16 vCPUs (AMD EPYC).", "rev-vdW-DF2 force constants of an adsorbate by finite differences in our DFT code (105 atoms): 1,573 s on 16 vCPUs (Intel Xeon)."]}